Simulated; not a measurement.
{"formula": "YAl2", "space_group": "Fd-3m", "property": "the elastic constants, and the bulk, shear and Young's moduli", "method": {"name": "small strains, starting from the crystal as relaxed in PBE", "program": "our DFT code", "run_in": "PBE", "as_run": ["Our DFT code strained the relaxed crystal, in PBE."], "in_general": "The cell is strained slightly along each independent direction, its atoms are relaxed, and the elastic constants are read from the stresses, in the ground state's own method and magnetic order. The moduli are Hill's means for a dense polycrystal at 0 K. They say how a perfect crystal gives at first, and nothing of when it yields or breaks. Our DFT code, VASP or ABINIT gives the forces and stresses, and our own scripts fit the constants to them. Outside our DFT code they also relax the atoms, and they correct VASP's stress for its cutoff."}, "notes": ["Our DFT code strained the relaxed crystal, in PBE."], "structure": {"origin_choice": 2, "cell": {"a": 7.876}, "sites": [["Y", "8a", 0.125, 0.125, 0.125], ["Al", "16d", 0.5, 0.5, 0.5]], "relaxed_in": "PBE", "starting_structure": "a calculated one from the Materials Project"}, "values": {"bulk_modulus_in_GPa": 80, "shear_modulus_in_GPa": 61, "Young's_modulus_in_GPa": 146}, "notes_on_the_results": {"notes": ["Elastic constants in GPa (atoms relaxed under strains of about 2%): C₁₁ = 172, C₁₂ = 34.1, C₄₄ = 56.3.", "A polycrystal, by Hill's mean: bulk modulus 80.2 GPa, shear modulus 61.1 GPa, Young's modulus 146 GPa, Poisson's ratio 0.20."]}, "run_times": {"this_calculation": ["Our DFT code, PBE relaxation in a fixed cell for the elastic constants, 2 runs (6 atoms, 12×12×12 k-mesh, 3 steps): 15 to 17 s each on 16 vCPUs (Intel Xeon)."]}}